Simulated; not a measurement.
{"formula": "KGaSnSe4", "space_group": "I222", "property": "the band gap as a Kohn–Sham gap plus an explicit derivative discontinuity", "method": {"name": "the GLLB-SC potential, starting from the crystal as relaxed in r²SCAN+rVV10", "program": "GPAW 26.7.0", "run_in": "GLLB-SC", "in_general": "Kuisma and colleagues' potential (2010) models exact exchange, and jumps when an electron is added. It runs self-consistently on the ground state's structure, in any antiferromagnetic order, without spin–orbit coupling. Against measured gaps (Tran and Blaha's list, 2017), at measured cells, ours err by 0.35 eV without bias for 29 common s–p semiconductors. They average 0.8 eV too high for 19 wide-gap insulators, and 0.9 too low for four copper(I) compounds. GPAW gives the levels and the discontinuity, and our own scripts find the band edges. Any check in JDFTx uses pseudopotentials from an atomic solver of our own, since it can't read GPAW's files.", "caveats": ["The real crystal is tetragonal, of the TlSe type, with Ga and Sn mixed on one site and half its K sites empty. This is an ordered model of it, in I222."]}, "values": {"band_gap_in_GLLB-SC_in_eV": 3.03, "excess_of_the_least_direct_gap_over_the_band_gap_in_GLLB-SC_in_eV": 0.04}, "structure": {"cell": {"a": 6.434, "b": 8.118, "c": 8.126}, "sites": [["K", "2a", 0, 0, 0], ["Ga", "2c", 0, 0, 0.5], ["Sn", "2d", 0, 0.5, 0], ["Se", "8k", 0.2368, 0.1676, 0.662]], "relaxed_in": "r²SCAN+rVV10", "starting_structure": "a guess, made by ordering the partly filled sites of an entry of the Crystallography Open Database"}, "notes_on_the_results": {"notes": ["Band gap in GLLB-SC, by GPAW, on the structure that r²SCAN+rVV10 gave: 3.03 eV, indirect, from a point near k = (0, 0.29, 0.27) to the zone-boundary point k = (0, 0, 1). The least direct gap is 3.07 eV, at the zone-boundary point k = (0, 0, 1). Here k is in the reciprocal axes of the conventional cell.", "The Kohn–Sham levels lie 2.11 eV apart, and the derivative discontinuity raises the empty ones by 0.91 eV.", "Band gap in r²SCAN+rVV10 itself, by our DFT code in the ground state: 1.98 eV, direct, at the zone-boundary point k = (0, 0, 1)."]}, "run_times": {"this_calculation": ["GPAW, GLLB-SC ground state and band-edge search (7 atoms, 45 k-points): 57 s on 16 vCPUs (Intel Xeon)."]}}